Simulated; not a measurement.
{"material": "amorphous As₄₂Se₅₈", "family": "selector and phase-change alloys", "design": {"base": "Se", "second": "As", "second_percent": 42, "third": null, "third_percent": 0, "fourth": null, "fourth_percent": 0}, "nominal_atomic_percent": {"As": 42.0, "Se": 58.0}, "method": "One cell of this glass, which learned potentials quenched from the melt and DFT then relaxed. One cell's values scatter about the glass's. The melts were cooled under a load, which was chosen to bring six trial glasses near their measured densities. So fast a quench leaves more disorder than a real glass has, and the composition may really crystallise or unmix. VASP then calculated the cells in r²SCAN+rVV10 at one k-point, without spin. A cell counts as relaxed if no force is over 0.15 eV/Å. A learned potential proposes how the ions follow a strain or a field, and directions in which it slides are pinned. That can leave one cell's modulus a fifth too high. The moduli are Voigt's averages, an upper bound. Neighbours are counted within 0.4 Å of the sum of their covalent radii but not across four-membered rings, and their means are over the atoms. The mean bond length averages each kind of bond's median. The formation energy is from the elements' crystals and molecules, whose runs had their own cutoff and k-meshes, with no correction. The electrons' responses are plain r²SCAN's. The spectrum is of independent electrons on a finer mesh, with the empty bands raised by HSE06's shift. Tauc's line is fitted where α is 100,000 to 400,000 per cm. The index is at 1550 nm, from that spectrum alone. The index leaves out the defects' absorption, below the Tauc gap or under 0.25 eV in r²SCAN. A nearly gapless cell's index can be a fifth from the others'.", "check_against_measurements": {"summary": "Against measurements on chalcogenide films and glasses, this method's mean error, and its root-mean-square error in a change, were: density 3% low and 4% (32 cases, and 1 with no value); Young's modulus 14% low and 20% (32 cases); index 7% high and 11% (18 cases); dielectric constant κ 4% high and 24% (8 cases, and 2 with no value); Tauc gap 22% low and 29% (27 cases). Over amorphous materials of all sorts, they were 1% high and 2% for 50 bond lengths, and 1% high and 13% for 53 coordination numbers. Between like materials the Tauc gap did no better than predicting no change. There were too few cases to judge dielectric constant κ. No formation energy or thermal conductivity was compared.", "properties": {"density": {"bar": "met", "least_change_taken_as_resolved": "10%"}, "Young's modulus": {"bar": "missed, with an error in a change of 20%, against a bar of 13% and 44% for predicting no change", "least_change_taken_as_resolved": "22%"}, "refractive index": {"bar": "missed, with an error in a change of 11%, against a bar of 3.5% and 22% for predicting no change", "least_change_taken_as_resolved": "13%"}, "mean bond length": {"bar": "missed, with an error in a change of 2.7% among films, against a bar of 2% and 22% for predicting no change", "least_change_taken_as_resolved": "4%"}, "mean coordination number": {"bar": "missed, with an error in a change of 13% (15% among films), against a bar of 10% and 69% for predicting no change", "least_change_taken_as_resolved": "17%"}}, "failed": {"Tauc gap, between like materials": "an error in a change of 29%, against a bar of 9% and 24% for predicting no change"}}, "atoms_in_the_cell": {"As": 42, "Se": 58}, "density_g_per_cm3": 4.405, "youngs_modulus_gpa": 14.541, "mean_coordination": 2.42, "mean_bond_length_angstrom": 2.431, "formation_energy_ev_per_atom": -0.041, "refractive_index": 2.83, "tauc_gap_ev": 1.621, "bulk_modulus_gpa": 12.265, "shear_modulus_gpa": 5.583, "hse06_gap_between_levels_at_gamma_ev": 1.727, "failures": ["It gave no response to a field. The electrons didn't reach self-consistency."], "structure_from_the_learned_potential": {"cubic_cell_side_angstrom": 14.3, "positions_angstrom": {"As": [[5.2, 8.173, 13.114], [2.841, 9.564, 6.905], [13.785, 2.296, 13.661], [3.629, 4.761, 7.672], [11.755, 5.918, 5.822], [4.448, 3.664, 13.778], [10.13, 9.813, 7.476], [12.72, 13.363, 10.021], [7.743, 0.979, 0.783], [3.46, 7.695, 9.871], [10.127, 0.359, 0.215], [4.35, 11.973, 13.258], [5.437, 2.904, 10.424], [9.772, 3.264, 7.112], [2.801, 1.025, 4.898], [1.115, 6.713, 13.887], [2.173, 6.36, 2.832], [7.707, 4.82, 0.946], [1.412, 6.299, 9.474], [12.973, 7.495, 11.659], [0.232, 7.413, 4.08], [7.478, 7.409, 12.413], [13.761, 9.875, 9.358], [0.796, 12.22, 0.89], [4.314, 9.297, 3.748], [2.339, 1.171, 1.553], [5.266, 2.982, 3.591], [12.334, 13.854, 2.699], [1.288, 13.956, 7.699], [7.639, 10.852, 11.035], [13.206, 6.52, 0.929], [11.513, 11.172, 0.35], [10.77, 7.901, 4.751], [12.708, 2.887, 10.56], [10.166, 3.558, 13.041], [13.237, 1.509, 7.491], [6.464, 2.83, 6.95], [5.072, 13.844, 10.596], [12.089, 9.657, 5.949], [8.411, 12.869, 8.259], [7.058, 8.301, 1.578], [7.276, 11.719, 1.179]], "Se": [[11.254, 11.719, 2.694], [9.064, 7.895, 6.456], [4.943, 10.129, 5.873], [2.533, 4.196, 9.78], [9.173, 11.655, 6.297], [3.971, 6.498, 11.886], [4.817, 11.363, 1.201], [11.868, 9.469, 10.823], [7.659, 13.66, 2.587], [0.614, 8.634, 12.563], [3.627, 1.477, 11.111], [11.668, 13.977, 5.024], [13.281, 8.468, 2.316], [9.726, 12.452, 13.633], [13.358, 8.323, 7.549], [2.278, 1.787, 7.14], [4.972, 6.624, 8.358], [0.151, 3.893, 11.945], [0.96, 3.128, 1.061], [1.497, 11.075, 5.609], [6.235, 13.371, 12.736], [8.318, 6.481, 2.615], [11.626, 7.386, 13.653], [9.876, 4.613, 5.092], [2.828, 3.274, 4.031], [1.646, 6.036, 7.107], [2.981, 11.015, 8.817], [1.843, 14.034, 13.974], [6.248, 4.49, 5.221], [3.534, 13.128, 7.953], [12.238, 1.958, 5.357], [11.927, 3.458, 0.396], [13.409, 5.243, 4.185], [8.029, 8.52, 10.389], [8.383, 1.568, 6.129], [6.788, 0.997, 9.758], [6.514, 3.341, 12.584], [11.332, 0.535, 8.651], [7.901, 4.235, 8.343], [10.949, 4.481, 10.957], [5.313, 5.191, 1.185], [0.345, 13.214, 3.048], [3.876, 6.988, 4.379], [13.122, 12.803, 13.943], [6.564, 11.447, 8.967], [8.449, 8.951, 14.009], [13.249, 3.746, 8.376], [8.293, 2.844, 2.309], [10.138, 1.273, 12.292], [12.942, 11.813, 8.192], [0.64, 0.116, 10.005], [5.212, 0.846, 4.847], [4.903, 10.069, 11.718], [4.555, 1.586, 0.695], [2.474, 7.988, 1.101], [7.847, 10.138, 2.957], [9.668, 12.1, 10.13], [1.998, 10.1, 3.53]]}}, "structure_relaxed_by_dft": {"cubic_cell_side_angstrom": 14.281, "positions_angstrom": {"As": [[5.186, 8.1, 13.087], [2.744, 9.648, 6.84], [13.892, 2.343, 13.491], [3.648, 4.82, 7.53], [11.755, 5.957, 5.874], [4.472, 3.64, 13.815], [10.071, 9.796, 7.505], [12.712, 13.39, 10.031], [7.875, 0.96, 0.743], [3.545, 7.739, 9.742], [10.226, 0.302, 0.097], [4.433, 12.007, 13.211], [5.404, 2.937, 10.425], [9.642, 3.325, 7.25], [2.905, 0.999, 4.971], [1.04, 6.652, 13.928], [2.175, 6.291, 2.878], [7.765, 4.718, 0.955], [1.444, 6.37, 9.375], [12.841, 7.473, 11.717], [0.235, 7.342, 4.162], [7.492, 7.391, 12.37], [13.717, 9.898, 9.412], [0.723, 12.219, 0.979], [4.28, 9.314, 3.733], [2.36, 1.11, 1.514], [5.372, 2.892, 3.462], [12.213, 13.775, 2.748], [1.371, 13.962, 7.745], [7.625, 10.825, 11.003], [13.1, 6.441, 1.028], [11.465, 11.075, 0.383], [10.742, 7.923, 4.759], [12.741, 2.947, 10.497], [10.175, 3.484, 12.954], [13.185, 1.513, 7.353], [6.343, 2.803, 6.857], [5.083, 13.87, 10.745], [12.038, 9.718, 5.971], [8.386, 12.884, 8.241], [7.09, 8.22, 1.56], [7.221, 11.673, 1.17]], "Se": [[11.336, 11.542, 2.758], [9.067, 7.829, 6.512], [4.925, 10.13, 5.838], [2.577, 4.262, 9.654], [9.141, 11.643, 6.283], [3.954, 6.491, 11.767], [4.723, 11.341, 1.172], [11.788, 9.481, 10.851], [7.698, 13.636, 2.541], [0.499, 8.578, 12.634], [3.635, 1.517, 11.25], [11.514, 13.92, 5.05], [13.281, 8.429, 2.38], [9.674, 12.359, 13.622], [13.408, 8.409, 7.533], [2.442, 1.793, 7.214], [5.027, 6.696, 8.212], [0.144, 4.087, 11.877], [1.0, 3.084, 1.03], [1.539, 11.267, 5.556], [6.427, 13.309, 12.772], [8.545, 6.444, 2.462], [11.517, 7.306, 13.75], [9.812, 4.7, 5.227], [2.921, 3.176, 3.916], [1.655, 6.084, 7.014], [2.923, 10.951, 8.861], [1.812, 13.939, 13.927], [6.285, 4.457, 5.096], [3.571, 13.085, 8.094], [11.902, 1.962, 5.351], [11.969, 3.356, 0.304], [13.38, 5.177, 4.228], [7.964, 8.496, 10.312], [8.346, 1.603, 6.172], [6.717, 1.025, 9.716], [6.522, 3.481, 12.549], [11.354, 0.594, 8.662], [7.683, 4.252, 8.362], [10.884, 4.445, 10.873], [5.353, 5.108, 1.295], [0.321, 13.374, 3.077], [3.919, 6.978, 4.347], [13.031, 12.765, 13.987], [6.495, 11.501, 8.982], [8.344, 9.045, 13.929], [13.291, 3.746, 8.302], [8.435, 2.782, 2.322], [10.086, 1.209, 12.147], [12.932, 11.829, 8.214], [0.632, 0.184, 10.007], [5.3, 0.776, 4.826], [4.826, 10.02, 11.736], [4.604, 1.507, 0.649], [2.429, 7.945, 1.158], [7.821, 10.077, 2.94], [9.633, 12.081, 10.112], [1.905, 10.074, 3.56]]}}, "run_times": ["melt and quench on a learned NEP in LAMMPS, and an anneal on PET-MAD-S 1.6, 6 runs (100 atoms): 888 to 1,124 s each on 4 vCPUs (AMD EPYC).", "r²SCAN+rVV10 relaxation in VASP, 6 runs (100 atoms): 421 to 1,411 s each on 16 vCPUs (AMD EPYC, Intel Xeon).", "r²SCAN response to a field in VASP, 3 runs (100 atoms): 1,342 to 3,246 s each on 16 vCPUs (AMD EPYC).", "r²SCAN+rVV10 force constants in VASP, 3 runs (100 atoms): 529 to 800 s each on 16 vCPUs (AMD EPYC).", "r²SCAN+rVV10 elastic constants in VASP, 6 runs (100 atoms): 658 to 984 s each on 16 vCPUs (AMD EPYC, Intel Xeon).", "HSE06 levels in VASP, 4 runs (100 atoms): 150 to 220 s each on 16 vCPUs (AMD EPYC).", "r²SCAN optical spectrum in VASP, 4 runs (100 atoms): 362 to 926 s each on 16 vCPUs (AMD EPYC, Intel Xeon).", "r²SCAN response to a field in VASP, with no result: 5,145 s on 16 vCPUs (AMD EPYC)."]}